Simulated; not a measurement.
{"material": "amorphous SiO₂/largely crystalline HfO₂ with an oxide layer of Sc, at 3.6×10¹⁴ cations/cm²", "family": "thinner and thicker dipole layers between amorphous silica and largely crystalline hafnia", "design": {"dopant": "Sc", "codopant": null, "share": 50, "cations": 4}, "added_cations_1e14_per_cm2": {"Sc": 3.63}, "method": "Learned potentials made this structure. NEP89 quenched the two films, and PET-MAD relaxed them, and then, with every mass set to 25 u, melted the middle of the stack at 5000 K, held it at 3200 K for 4.5 ps, cooled it to 1400 K in 9 ps and then to 100 K, and relaxed it. r²SCAN at 500 eV (PAW, Γ point, dipole correction) then relaxed it for up to 12 steps, towards 0.12 eV/Å. Atoms tagged 0 stayed where the potentials put them, and those tagged 2 moved as one body. The undoped stacks' and crystalline oxides' values were calculated beforehand in the DFT code, with the same PAW files. A threshold shift is the vacuum step of a blank, which is the same stack with a layer of HfO₂, less this stack's. The blank's layer has as many cations as this one. What HSE06 adds to the blank is taken from a blank with eight. No cell was tested for whether bonds still join the silica to the hafnia.", "check_against_measurements": "At this dose the method failed its check. With La, Al and Y, mean shifts from the blank were 0.165 V off, where predicting no shift gives 0.166, though the three came out in the measured order. From the stack with no layer, which wasn't the check's zero, they were 0.05 V off. The measured values were interpolated or scaled from other doses, and the other elements and quantities are unchecked at this one. Measured with Sc alone, in other stacks: −0.05 V for a whole film of its oxide, with fixed charge taken out (Adachi et al., ECS Transactions 11(4), 157, 2007).", "limits": "There is no silicon channel, gate metal or fixed charge, and the layer was put at the interface by hand. The potentials have no explicit long-range electrostatics. PET-MAD's energies favour large dipoles more than r²SCAN's do, so it probably exaggerates differences between layers. The slab's free faces can set its gap. The melt's height is fixed by an assumed volume for each oxide, which the added thickness mostly repeats.", "note": "This is one small glass. Its step scatters from glass to glass by 0.6 to 1.2 V, depending on the layer, so only the mean of many is a prediction. A state's shares are as the DFT code divides it among the atoms, and another division would give other shares.", "zero_of_the_shifts": "The blank only adds HfO₂ to HfO₂, which should shift nothing, yet its vacuum step lies 0.21 ± 0.05 V from that of the stack with no layer, for an unknown cause. So the zero of these shifts is unsure by about that much, and those from the blank were mostly more negative than the measured ones. This layer's mean shift is negative from the blank and positive from the stack with no layer, so the calculation doesn't show which way it moves a threshold.", "threshold_shift_of_all_cells_V": {"mean": -0.007, "standard_error": 0.067, "cells": 128, "mean_from_the_stack_with_no_layer": 0.206}, "r2SCAN": {"vacuum_step_hafnia_less_silica_eV": -1.42, "slab_gap_eV": 4.152, "highest_filled_state_shares": {"Si": 0.0, "O": 0.95, "Hf": 0.04, "Sc": 0.01}, "lowest_empty_state_shares": {"Si": 0.0, "O": 0.4, "Hf": 0.59, "Sc": 0.01}, "threshold_shift_V": 0.019, "largest_force_left_eV_per_angstrom": 0.109, "dopants": {"Sc": {"effective_coordination_number": 4.8, "oxygen_bond_angstrom": 2.07, "share_of_its_oxygens_on_Si": 0.32, "share_of_its_oxygens_on_Hf": 0.74}}, "Si_O_Si_bridges": 43, "oxygens_on_one_Si": 10, "O_O_bonds": 0}, "structure_from_the_learned_potentials": {"cell_angstrom": [10.5, 10.5, 28.0], "elements": "Si O O Si Si Si Si O O Si Si O Si O O O O O O Si O O Si O O O O Si O Si O Si O O O O O O Si O O O Si O Si O Si Si O Si O Si Si O O Si O O O O O O O Si O Si O O O O O O O O O Hf Hf Hf O O O Hf O Hf O Hf O Hf Hf Hf O O O Hf O O Hf Hf O O Hf Hf O O O Hf O O Hf O O Hf O O O O O Hf Hf O O Hf O O Hf O O Hf Hf O O O O O O O O O O O Hf O O O O O Sc Sc Sc O O Sc O O", "tags": "0001100000110101011101100110010111110111010011111000110111100100101010101212122222122221221121121121212111221112112121221122122221112112112111221111111111", "positions_angstrom": [[0.76, 0.581, 6.184], [4.452, 4.374, 8.35], [8.65, 3.185, 7.074], [7.078, 7.001, 13.782], [9.956, 5.255, 10.579], [4.683, 7.5, 6.884], [5.706, 1.906, 6.277], [0.191, 9.733, 6.891], [2.17, 0.05, 5.532], [8.631, 1.666, 6.484], [6.245, 7.194, 10.919], [4.622, 7.216, 10.649], [9.533, 9.768, 8.034], [10.232, 2.819, 12.645], [4.379, 6.017, 6.271], [0.853, 4.775, 11.248], [1.183, 1.844, 7.11], [3.338, 7.868, 14.426], [8.811, 4.849, 11.663], [7.487, 1.229, 13.471], [5.341, 3.475, 6.012], [5.751, 10.29, 9.696], [8.916, 3.776, 12.897], [3.704, 10.429, 7.787], [3.813, 7.754, 8.24], [4.45, 9.8, 11.941], [10.135, 6.848, 10.224], [9.352, 4.511, 7.677], [2.787, 3.875, 6.374], [1.135, 3.546, 12.259], [4.206, 8.718, 5.893], [10.232, 7.777, 13.501], [10.286, 9.507, 9.513], [0.718, 6.548, 13.563], [9.244, 4.566, 14.236], [6.696, 0.626, 12.167], [7.197, 1.58, 5.734], [6.794, 8.67, 11.295], [3.238, 4.372, 9.426], [6.537, 6.412, 12.335], [8.646, 0.603, 7.727], [3.846, 3.84, 10.835], [1.56, 3.396, 7.321], [2.054, 3.38, 8.866], [3.28, 7.326, 9.714], [1.825, 2.357, 11.41], [0.36, 8.312, 10.503], [3.416, 2.316, 11.201], [1.998, 8.202, 10.257], [7.62, 7.162, 8.033], [9.89, 1.242, 5.491], [4.726, 0.668, 8.817], [5.931, 10.021, 11.306], [3.968, 1.79, 12.647], [8.622, 8.436, 8.029], [3.59, 0.182, 12.999], [7.057, 6.762, 9.552], [3.825, 1.403, 9.946], [1.978, 10.247, 16.843], [9.582, 4.357, 9.273], [0.354, 4.46, 7.042], [10.463, 8.657, 12.083], [4.675, 0.869, 5.557], [4.265, 4.461, 6.726], [8.96, 0.545, 13.531], [3.661, 10.243, 6.162], [2.65, 5.85, 9.557], [8.454, 5.859, 7.448], [2.008, 4.028, 13.54], [5.608, 1.663, 7.894], [7.639, 2.817, 13.057], [6.298, 7.531, 7.145], [9.943, 10.338, 16.853], [6.532, 1.566, 22.507], [7.623, 8.609, 18.127], [5.094, 1.565, 20.981], [3.427, 3.205, 18.388], [10.349, 5.06, 20.977], [6.206, 10.314, 20.694], [8.977, 5.059, 22.445], [3.68, 6.82, 20.501], [10.344, 1.564, 20.978], [4.038, 0.024, 14.515], [5.091, 8.566, 20.986], [3.678, 10.318, 20.498], [7.679, 10.313, 22.079], [8.938, 3.304, 20.493], [3.589, 6.879, 18.367], [7.682, 6.812, 22.079], [7.682, 3.309, 22.077], [6.801, 5.879, 15.003], [9.753, 3.548, 16.903], [3.72, 8.57, 22.459], [0.767, 5.072, 17.367], [7.598, 5.239, 18.136], [8.932, 6.814, 20.494], [3.567, 10.247, 18.366], [8.669, 10.264, 18.394], [1.28, 8.565, 22.506], [10.066, 5.126, 18.949], [2.429, 6.814, 22.083], [8.419, 3.273, 18.352], [6.215, 3.313, 20.685], [7.524, 1.411, 18.065], [10.163, 8.509, 18.74], [0.804, 1.461, 17.135], [0.965, 3.312, 20.686], [6.538, 5.06, 22.506], [0.367, 0.244, 13.833], [2.255, 1.519, 18.549], [4.428, 2.893, 16.574], [2.431, 3.312, 22.08], [4.777, 1.587, 18.856], [2.321, 5.125, 18.622], [0.958, 6.814, 20.693], [6.304, 8.325, 14.277], [0.956, 10.315, 20.692], [8.608, 6.914, 18.443], [2.427, 10.316, 22.083], [8.972, 8.564, 22.449], [8.667, 7.373, 13.688], [4.752, 8.79, 15.355], [3.722, 1.565, 22.455], [3.687, 3.311, 20.497], [5.407, 4.965, 16.43], [6.207, 6.815, 20.695], [1.285, 5.062, 22.506], [10.343, 8.565, 20.979], [5.098, 5.062, 20.982], [1.716, 6.674, 16.459], [9.654, 6.507, 16.749], [4.761, 6.986, 16.709], [8.928, 10.315, 20.492], [4.808, 4.927, 18.464], [1.87, 3.374, 16.787], [6.532, 8.564, 22.509], [9.997, 1.634, 18.807], [6.981, 3.536, 16.547], [1.28, 1.568, 22.507], [4.705, 8.54, 18.974], [0.796, 8.6, 16.96], [2.007, 10.493, 12.765], [3.726, 5.063, 22.451], [8.972, 1.559, 22.452], [1.132, 1.582, 15.063], [3.861, 4.838, 15.158], [8.434, 4.95, 15.861], [2.426, 6.209, 14.48], [5.999, 1.535, 16.653], [0.201, 8.881, 14.69], [6.722, 1.093, 14.88], [2.934, 2.991, 15.001], [2.29, 8.408, 18.348], [4.922, 10.21, 16.899]]}, "structure_after_r2SCAN": {"cell_angstrom": [10.5, 10.5, 28.0], "elements": "Si O O Si Si Si Si O O Si Si O Si O O O O O O Si O O Si O O O O Si O Si O Si O O O O O O Si O O O Si O Si O Si Si O Si O Si Si O O Si O O O O O O O Si O Si O O O O O O O O O Hf Hf Hf O O O Hf O Hf O Hf O Hf Hf Hf O O O Hf O O Hf Hf O O Hf Hf O O O Hf O O Hf O O Hf O O O O O Hf Hf O O Hf O O Hf O O Hf Hf O O O O O O O O O O O Hf O O O O O Sc Sc Sc O O Sc O O", "tags": "0001100000110101011101100110010111110111010011111000110111100100101010101212122222122221221121121121212111221112112121221122122221112112112111221111111111", "positions_angstrom": [[0.76, 0.581, 6.184], [4.452, 4.374, 8.35], [8.65, 3.185, 7.074], [7.062, 6.897, 13.653], [9.941, 5.274, 10.549], [4.683, 7.5, 6.884], [5.706, 1.906, 6.277], [0.191, 9.733, 6.891], [2.17, 0.05, 5.532], [8.631, 1.666, 6.484], [6.222, 7.182, 10.864], [4.605, 7.229, 10.623], [9.533, 9.768, 8.034], [10.139, 2.727, 12.38], [4.379, 6.017, 6.271], [0.837, 4.744, 11.16], [1.183, 1.844, 7.11], [3.36, 7.7, 14.109], [8.772, 4.873, 11.607], [7.44, 1.194, 13.307], [5.341, 3.475, 6.012], [5.747, 10.202, 9.594], [8.898, 3.727, 12.767], [3.704, 10.429, 7.787], [3.813, 7.754, 8.24], [4.468, 9.791, 11.843], [10.127, 6.858, 10.179], [9.352, 4.511, 7.677], [2.787, 3.875, 6.374], [1.058, 3.463, 12.109], [4.206, 8.718, 5.893], [10.204, 7.656, 13.353], [10.289, 9.528, 9.496], [0.727, 6.47, 13.317], [9.384, 4.465, 14.09], [6.687, 0.69, 11.944], [7.197, 1.58, 5.734], [6.802, 8.642, 11.269], [3.236, 4.37, 9.422], [6.492, 6.331, 12.226], [8.646, 0.603, 7.727], [3.828, 3.832, 10.841], [1.56, 3.396, 7.321], [2.054, 3.38, 8.866], [3.267, 7.325, 9.696], [1.799, 2.294, 11.284], [0.357, 8.314, 10.446], [3.397, 2.308, 11.188], [1.987, 8.2, 10.229], [7.62, 7.162, 8.033], [9.89, 1.242, 5.491], [4.726, 0.668, 8.817], [5.941, 9.994, 11.2], [3.857, 1.756, 12.669], [8.622, 8.436, 8.029], [3.526, 0.089, 12.882], [7.05, 6.743, 9.523], [3.886, 1.394, 9.975], [1.854, 10.079, 16.58], [9.582, 4.357, 9.273], [0.354, 4.46, 7.042], [10.407, 8.662, 12.012], [4.675, 0.869, 5.557], [4.265, 4.461, 6.726], [8.899, 0.487, 13.361], [3.661, 10.243, 6.162], [2.646, 5.847, 9.55], [8.454, 5.859, 7.448], [1.906, 3.923, 13.406], [5.608, 1.663, 7.894], [7.599, 2.813, 13.014], [6.298, 7.531, 7.145], [9.828, 10.186, 16.574], [6.345, 1.388, 22.2], [7.499, 8.436, 17.762], [4.907, 1.387, 20.674], [3.284, 3.035, 18.095], [10.162, 4.882, 20.67], [6.019, 10.136, 20.387], [8.79, 4.881, 22.138], [3.493, 6.642, 20.194], [10.157, 1.386, 20.671], [3.919, -0.13, 14.396], [4.904, 8.388, 20.68], [3.491, 10.14, 20.192], [7.492, 10.135, 21.772], [8.751, 3.126, 20.186], [3.422, 6.706, 18.055], [7.495, 6.634, 21.772], [7.496, 3.131, 21.77], [6.777, 5.734, 14.809], [9.67, 3.332, 16.636], [3.534, 8.392, 22.152], [0.672, 4.895, 17.084], [7.458, 5.109, 17.752], [8.745, 6.636, 20.187], [3.404, 10.07, 18.081], [8.53, 10.082, 18.087], [1.093, 8.387, 22.199], [9.902, 4.938, 18.634], [2.242, 6.636, 21.776], [8.304, 3.073, 18.058], [6.028, 3.135, 20.379], [7.388, 1.228, 17.807], [10.002, 8.357, 18.464], [0.674, 1.316, 16.844], [0.779, 3.134, 20.379], [6.351, 4.882, 22.2], [0.298, 0.079, 13.572], [2.099, 1.372, 18.265], [4.34, 2.744, 16.315], [2.244, 3.134, 21.773], [4.622, 1.422, 18.558], [2.167, 4.938, 18.374], [0.771, 6.636, 20.386], [6.323, 8.23, 14.165], [0.769, 10.137, 20.386], [8.483, 6.756, 18.129], [2.24, 10.138, 21.776], [8.786, 8.386, 22.142], [8.652, 7.24, 13.541], [4.699, 8.606, 15.157], [3.535, 1.387, 22.148], [3.5, 3.133, 20.19], [5.362, 4.795, 16.216], [6.02, 6.637, 20.388], [1.098, 4.884, 22.199], [10.156, 8.387, 20.672], [4.911, 4.884, 20.675], [1.7, 6.499, 16.229], [9.603, 6.367, 16.474], [4.663, 6.818, 16.437], [8.742, 10.137, 20.185], [4.669, 4.769, 18.204], [1.784, 3.219, 16.498], [6.346, 8.386, 22.202], [9.844, 1.466, 18.515], [6.91, 3.327, 16.294], [1.093, 1.39, 22.2], [4.536, 8.349, 18.67], [0.662, 8.438, 16.703], [1.974, 10.385, 12.531], [3.539, 4.885, 22.144], [8.785, 1.381, 22.145], [1.064, 1.408, 14.787], [3.869, 4.671, 14.876], [8.369, 4.76, 15.63], [2.43, 6.055, 14.248], [5.856, 1.35, 16.428], [0.166, 8.746, 14.534], [6.616, 0.945, 14.656], [2.925, 2.825, 14.732], [2.13, 8.242, 18.094], [4.821, 10.029, 16.689]]}, "run_times": ["melt and quench of 2 cells with the learned potential PET-MAD, 64 runs (154 atoms): 1,883 to 4,346 s each on 4 vCPUs (AMD EPYC, Intel Xeon).", "r²SCAN relaxation, 128 runs (154 atoms): 101 to 874 s each on 16 vCPUs (AMD EPYC, Intel Xeon).", "HSE06 single point, 4 runs (154 atoms): 328 to 434 s each on 16 vCPUs (AMD EPYC)."]}